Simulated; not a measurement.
{"formula": "BaCo(PO4)F", "space_group": "P2_12_12_1", "property": "band gap", "method": {"name": "HSE06, without phonons or spin–orbit coupling", "program": "dft", "known_error": "In our tests on 44 magnetic insulators of 3d metals, HSE06 missed the measured gap, mostly an edge of absorption, by 0.7 eV on average, and was usually too wide."}, "notes": ["Whether the gap is direct is judged in the zone of the magnetic cell, which is twice as large as the crystal's primitive cell and folds its bands.", "Excitations within a partly filled d shell can absorb light far below this gap.", "The remaining notes are on the crystal's structure and ground state.", "r²SCAN+U can choose the wrong magnetic order, or give one to a crystal that really has none."], "structure": {"cell": {"a": 4.823, "b": 9.058, "c": 9.692}, "sites": [["Ba", "4a", 0.0166, 0.2395, 0.3101], ["Co", "4a", 0.0232, 0.4497, 0.9129], ["P", "4a", 0.0361, 0.0768, 0.9049], ["O", "4a", 0.0448, 0.7368, 0.6288], ["O", "4a", 0.0498, 0.5362, 0.4456], ["O", "4a", 0.0991, 0.4743, 0.7016], ["O", "4a", 0.1448, 0.9413, 0.3947], ["F", "4a", 0.0192, 0.1716, 0.5754]], "relaxed_in": "r²SCAN+U (U = 2.3 eV on Co)", "starting_structure": "a measured one from the Crystallography Open Database"}, "values": {"band_gap_eV": 4.84, "gap_type": "direct", "least_direct_gap_eV": 4.84, "sizes_of_the_largest_moments_within_atomic_spheres_μB": {"Co": 2.6}}, "ground_state": {"method": "r²SCAN+U", "program": "dft", "energy_above_hull_meV_per_atom": 0, "band_gap_eV": 3.66, "magnetic_order": "antiferromagnetic"}, "run_times": {"this_property": ["HSE06 single point with band energies (64 atoms, 6 k-points, bands at 1 k-point, spin-polarised): 3.1 min on 32 vCPUs (AMD EPYC)."]}}